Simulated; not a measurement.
{"formula": "CaMn2O2(PO4)2", "space_group": "Fddd", "property": "band gap", "method": {"name": "HSE06, without phonons or spin–orbit coupling", "program": "dft", "known_error": "In our tests on 44 magnetic insulators of 3d metals, HSE06 missed the measured gap, mostly an edge of absorption, by 0.7 eV on average, and was usually too wide."}, "notes": ["HSE06 can hold up moments and open a false gap in a compound that is really a metal, as many with one d electron or a mixed valence are.", "Coordinates of k are in the reciprocal axes of the conventional cell.", "The remaining notes are on the crystal's structure and ground state.", "r²SCAN+U can choose the wrong magnetic order, or give one to a crystal that really has none."], "structure": {"origin_choice": 2, "cell": {"a": 7.072, "b": 11.303, "c": 15.801}, "sites": [["Ca", "8a", 0.125, 0.125, 0.125], ["Mn", "16d", 0.5, 0.5, 0.5], ["P", "16g", 0.125, 0.125, 0.3351], ["O", "16g", 0.125, 0.125, 0.5401], ["O", "32h", 0.0481, 0.3667, 0.5265], ["O", "32h", 0.1133, 0.015, 0.8576]], "relaxed_in": "r²SCAN+U (U = 1.7 eV on Mn)", "starting_structure": "a calculated one from the Materials Project"}, "values": {"band_gap_eV": 1.43, "gap_type": "indirect", "valence_top_at": "zone-boundary point k = (0, 1, 1)", "conduction_bottom_at": "Γ", "least_direct_gap_eV": 1.57, "least_direct_gap_at": "zone-boundary point k = (0, 1, 1)", "sizes_of_the_largest_moments_within_atomic_spheres_μB": {"Mn": 2.33}}, "ground_state": {"method": "r²SCAN+U", "program": "dft", "energy_above_hull_meV_per_atom": 90, "band_gap_eV": 0.31, "magnetic_order": "antiferromagnetic"}, "run_times": {"this_property": ["HSE06 single point with band energies (30 atoms, 3×3×3 k-mesh, bands at 4 k-points, spin-polarised): 76 s on 16 vCPUs (AMD EPYC)."]}}